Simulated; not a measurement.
{"formula": "Nb2PdGa", "space_group": "P4/mmm", "property": "electric field gradients and quadrupole couplings", "method": {"name": "r²SCAN", "program": "our DFT code", "known_error": "In our tests on 74 crystals, 83 quadrupole couplings of various elements lay typically 10% from the measured ones, and within 25% four times in five, though small ones can be far off."}, "notes": ["The gradients are for atoms at rest. Vzz is the tensor's principal value of largest size. A coupling is the size of eQVzz/h, for the isotope's tabulated quadrupole moment Q (Stone, IAEA, INDC(NDS)-0833, 2021).", "The gradient at Pd is what is left of large parts that cancel. In our repeats of gradients over 0.3 × 10²¹ V/m² that passed our other checks, our DFT code's and VASP's sizes differed by over a quarter at 3 of 36 sites of Pd and 12 of 55 of Pt."], "caution": "Some of these results are doubtful; see the notes after them.", "structure": {"cell": {"a": 3.852, "c": 4.358}, "sites": [["Nb", "2e", 0, 0.5, 0.5], ["Pd", "1a", 0, 0, 0], ["Ga", "1c", 0.5, 0.5, 0]], "relaxed_in": "r²SCAN", "starting_structure": "a calculated one from the Alexandria database"}, "values": {"sites": {"Nb": {"Vzz_1e21_V_per_m2": -2.9, "asymmetry": 0.86, "isotope": "93Nb", "quadrupole_coupling_size_MHz": 22.4, "highest_NQR_line_MHz": 3.5}, "Pd": {"Vzz_1e21_V_per_m2": -5.76, "asymmetry": 0.0, "isotope": "105Pd", "quadrupole_coupling_size_MHz": 92.0, "highest_NQR_line_MHz": 27.6}, "Ga": {"Vzz_1e21_V_per_m2": -6.65, "asymmetry": 0.0, "Vzz_axis": "along c", "isotope": "69Ga", "quadrupole_coupling_size_MHz": 27.5, "highest_NQR_line_MHz": 13.8}}}, "ground_state": {"method": "r²SCAN", "program": "our DFT code", "energy_above_hull_meV_per_atom": 93, "magnetic_order": "none"}, "notes_on_the_results": {"notes": ["By Löwdin's projections, Ga's p orbital along the axis of Vzz holds 0.93 electrons, and the two across it 0.80 each on average. These counts move charge from anions to cations, so they compare only between sites with like neighbours, and to about 0.03 electron. In our tests an imbalance of under 0.2 electron followed the gradient poorly.", "At Nb and Pd, a coarser mesh of k-points may change the gradient by up to a quarter, or by 0.04 × 10²¹ V/m² where it is small.", "Where the asymmetry is near 1, Vzz's sign and axis say little."]}, "run_times": {"this_property": ["Our DFT code, r²SCAN single point with electric field gradients (4 atoms, 15,300 k-points): 15 s on 16 vCPUs (AMD EPYC).", "Our DFT code, r²SCAN single point with electric field gradients (4 atoms, 5,850 k-points): 28 s on 4 vCPUs (Intel Xeon).", "Our DFT code, r²SCAN single point (4 atoms, 3,168 k-points): 24 s on 4 vCPUs (Intel Xeon).", "Together these used 7.5 vCPU-minutes."]}}